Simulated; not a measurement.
{"formula": "CaGa2Se4", "space_group": "Fddd", "property": "point defect", "of": {"defect": "Ho on Ca's site", "site": ["Ca", "8a", 0.125, 0.125, 0.125]}, "method": {"name": "r²SCAN supercell at one k-point, searched from several starting structures in PBEsol, corrected for its size, and set against HSE06's band edges, with the 4f electrons of Ho held in the core, as many as Ho³⁺ has", "program": "VASP 6.6.1, with our DFT code for the band edges and the permittivity, and pydefect 0.10.1 for the correction", "known_error": "This sort of defect wasn't checked systematically, but donors' levels deeper than 0.1 eV were 0.4 eV from measured ones on average, and anion vacancies' 0.6 eV; any level at which the 4f shell of Ho gains or loses an electron is missing, and so is any charge that needs one; formation energies were 0.5 eV off for Schottky and Frenkel pairs, nearly all in halides, and a like calculation of neutral oxygen vacancies was 0.8 eV off."}, "notes": ["The 4f electrons of Ho are held in the core, so any band edge, level or trapping that they would bring is left out.", "This Ho has its usual valence at a charge of +1, so at −1 and −3 the last electrons may be trapped on the host's atoms beside it. Only the nearest neighbours are listed, so longer bonds may be left out. HSE06 often makes so wide a gap too narrow, by a few tenths of an eV or, in the widest, by over 2 eV, so levels may lie further from one edge or both than is given, and one just inside the true gap may be missed. The edges' error also passes into the formation energies of charged states, and of those with a shallow or localised carrier.", "The remaining notes are on the crystal's structure and ground state.", "The gap in r²SCAN is typically 20 to 30% too narrow, by our tests."], "caution": "Some of these results are doubtful; see the notes after them.", "values": {"host_band_gap_eV": 3.03, "stable_charges": null, "transition_levels": [{"charges": "+1/0", "above_valence_band_eV": null, "below_conduction_band_eV": null}], "formation_energy_with_fermi_level_at_valence_band_top_eV": {"+1": -0.96, "0": null}, "formation_energy_with_fermi_level_in_mid_gap_eV": 0.56, "growth_for_these_energies": {"favours_the_defect": "most", "chemical_potentials_from_elements_at_0_K_eV": {"Ho": -4.37, "Ca": -3.96}, "in_equilibrium_with": ["solid Ga₇Se₁₀ (structure by analogy)", "solid GaSe from the Materials Project", "solid Ho₂Se₃ from the Materials Project"]}}, "structure": {"origin_choice": 2, "cell": {"a": 12.737, "b": 21.107, "c": 21.213}, "sites": [["Ca", "8a", 0.125, 0.125, 0.125], ["Ca", "8b", 0.125, 0.125, 0.625], ["Ca", "16g", 0.125, 0.125, 0.3729], ["Ga", "32h", 0.0848, 0.3044, 0.2497], ["Ga", "32h", 0.1237, 0.2612, 0.7506], ["Se", "32h", 0.0021, 0.0932, 0.2486], ["Se", "32h", 0.016, 0.083, 0.7514], ["Se", "32h", -0.0016, 0.2502, 0.1631], ["Se", "32h", 0.0016, 0.2501, 0.6636]], "relaxed_in": "r²SCAN", "starting_structure": "a measured one from the Crystallography Open Database"}, "ground_state": {"method": "r²SCAN", "program": "our DFT code", "energy_above_hull_meV_per_atom": 0, "magnetic_order": "none"}, "notes_on_the_results": {"notes": ["Charges from +1 to −3 were calculated, in a supercell of 56 atoms whose images lie 12.3 Å apart. There, at one mean-value k-point, away from Γ, VASP relaxed 22 defect structures with PBEsol, and then, with r²SCAN, the best at each charge that the defect held. A relaxation stops, often at its first step in the second functional, once it is predicted to gain under 4 meV more in the first or 8 meV in the second, and that gain is counted. One that runs out of steps may have up to 50 meV left. The size correction (after Kumagai and Oba) uses a static permittivity of 9.8 to 12.6 by axis. Of three sites it is on the one that is lowest at a charge of +1, by 0.01 and 0.03 eV in PBEsol. Its other charges were started only there, and on another site its levels may differ.", "Aligned by the mean electrostatic potential, HSE06's valence-band top lies 0.28 eV below r²SCAN's, and its conduction-band bottom 0.31 eV above r²SCAN's, whose gap is 2.44 eV with the supercell's settings. Unless it is said below, a deep level stays put while those edges move, so its depth changes by that edge's shift.", "The level (+1/0) isn't settled: at a charge of 0, the search for a trapped electron found only one that has at most a quarter of its orbital on any one atom, and whose depth this method can't give. Such a carrier can still be a small polaron that one atom shares with its neighbours. By r²SCAN or r²SCAN+rVV10, with the self-interaction taken out, most that we examined had over two thirds of their orbital on seven atoms. It isn't clear whether one of its orbitals shifts with a band edge from r²SCAN to HSE06, which leaves its level (−1/−3) unsettled.", "At a charge of +1, it has 8 Se at 3.04 to 3.09 Å, where Ca had 8 Se at 3.13 to 3.20 Å. At a charge of −1, it has 8 Se at 2.92 to 3.30 Å, where Ca had 8 Se at 3.13 to 3.20 Å. At a charge of −3, it has 8 Se at 2.89 to 3.31 Å, where Ca had 8 Se at 3.13 to 3.20 Å, and lies 0.3 Å off the site.", "The following capture's numbers are only for information, and aren't settled, since the energy of one of its two charges isn't. At a charge of −3 the defect can capture a hole from the valence-band top, which frees 2.65 eV. The atoms then move, by 6.9 amu^½ Å in mass-weighted distance, and give 0.47 eV to phonons, so the emission peaks at 2.18 eV. Of that relaxation, 0.12 eV is the correction for the cell's size, mostly for the ions' polarisation beyond it. The motion and its forces are only those within the cell. By the forces that set off that motion, the phonons' mean energy is 12 meV, and so the Huang–Rhys factor is 39. That makes the band 0.18 eV wide at half its height in the cold, and 0.37 eV at 300 K. The two states' parabolas cross 2.5 eV up, which is the classical barrier to capture without light. Any error in HSE06's gap passes into these energies. This capture is at the level (−2/−3), 2.65 eV above the valence-band top and 0.38 eV below the conduction-band bottom. That isn't among the levels above, since the state at a charge of −2 misses being stable by 0.33 eV where it comes nearest. In that state, with one unpaired electron, it has 8 Se at 2.88 to 3.17 Å, where Ca had 8 Se at 3.13 to 3.20 Å.", "These further numbers aren't settled. A state at a charge of 0 isn't counted, since a carrier might trap itself more deeply. If it is counted, then by r²SCAN's own states, at +1, 0, −1, −2 and −3, (+1/−1) lies 0.36 eV below the conduction-band bottom, and the metastable (+1/0) lies 0.05 eV below the conduction-band bottom. A carrier in a wide orbital is counted from its band edge there, and moves with it from r²SCAN to HSE06. The energy of an electron in a wide orbital depends on the cell. At its one k-point, the perfect crystal's lowest empty level lies 0.23 eV above the conduction-band bottom. At a charge of 0 the search for a trapped electron found one that is bound by 0.39 eV, but only 18% of it lies on its leading atom. The distortion that traps the electron costs 0.37 eV, so that its light would peak at 2.28 eV.", "The charge −2 misses being stable by 0.33 eV. But its electron is taken to move with the conduction-band bottom from r²SCAN to HSE06, which adds 0.31 eV, while those at −3 aren't, in much the same structure. So it may be stable, and its energy and levels aren't settled. Whether a charge more negative than 0 is stable isn't known, since that turns on an energy that this method can't give.", "These numbers aren't settled, and are only for information. The charges that came out stable are +1, −1 and −3. With the Fermi level at the valence-band top, the formation energy came out at 2.02 eV or less at a charge of 0, 4.38 eV at −1, 7.69 eV at −2 and 10.34 eV at −3. A bound isn't a run's energy, but that of the next charge with a weakly bound carrier added. Counted from the valence-band top, the runs put the level (+1/−1) at 2.67 eV and the level (−1/−3) at 2.98 eV.", "With the Fermi level less than 0.96 eV above the valence-band top its energy is below zero, so it would form until it had pushed the Fermi level back.", "The remaining notes are on the crystal's structure and ground state.", "An estimate puts this formula's other structure higher. It rests on a stored DFT result in our DFT code's r²SCAN+rVV10, shifted by a fit to the scale of our DFT code's r²SCAN. Only the shift depends on a structure that a learned potential relaxed."]}, "run_times": {"this_property": ["Our DFT code, r²SCAN single point (56 atoms, 2×2×2 k-mesh): 39 s on 4 vCPUs (AMD EPYC).", "Our DFT code, HSE06 single point with band energies (56 atoms, 4 k-points, bands at 3 k-points): 15 min on 32 vCPUs (AMD EPYC).", "Our DFT code, r²SCAN single point with band energies (56 atoms, 3×3×3 k-mesh, bands at 4 k-points): 35 s on 16 vCPUs (AMD EPYC).", "Our DFT code, r²SCAN DFPT Γ-point phonons, permittivity and Born charges with their ground state (56 atoms, 16 k-points, further k-points of its own for the field's response): 9.6 min on 16 vCPUs (AMD EPYC).", "pydefect, finite-size charge corrections, 33 runs: 2 to 3 s each on 4 vCPUs (AMD EPYC), summing to 80 s.", "Its runs, timed or not, include those on the perfect crystal, and any on an element, but not those behind its hull of competing phases."]}}